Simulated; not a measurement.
{"formula": "Rh3Zn4", "space_group": "R-3", "property": "relaxed structure and formation energy", "method": {"name": "r²SCAN", "program": "dft", "known_error": "On alloys and other crystals with few anions or none in our tests, it missed measured formation enthalpies by 0.05 eV per atom and volumes by 1.5% on average. Its competing phases and elements may have used any of our builds. Put on one zero, their energies agreed within 0.13 meV per atom in nine of ten, but about one magnetic run in fifty ended in another state."}, "notes": ["A learned potential took the relaxation's first steps, and DFT finished it. No distortion of lower symmetry was looked for, except any that an order of spins or orbitals brings, so the crystal may be unstable against one.", "The hull is built from a list of measured and predicted phases of these elements, in the same method. Most of those were relaxed by a learned potential and then loosely by DFT, which in a few left the potential's cell as it was.", "In our tests the cohesive energies of 22 transition metals missed by 0.4 eV per atom on average, and a compound carries its elements' errors in proportion.", "The states at the Fermi level are averaged over about 0.1 eV.", "A label such as Zn1 counts that element's sites, in the structure's order.", "The formation energy is relative to fcc Rh and hcp Zn.", "Our list of phases has no other structure of this formula, so none was compared."], "values": {"formation_energy_eV_per_atom": -0.451, "energy_above_hull_meV_per_atom": 0, "cohesive_energy_eV_per_atom": 3.62, "band_gap_eV": 0.0, "states_at_fermi_level_per_eV_per_atom": 0.37, "unenhanced_sommerfeld_coefficient_mJ_per_K2_per_mol_of_atoms": 0.87, "density_g_per_cm3": 10.14, "volume_Å3_per_atom": 13.34, "magnetic_order": "none", "dimensions_of_bonding": 3, "is_polar": false, "nearest_neighbours_Å": {"Rh–Zn": 2.54, "Zn–Zn": 2.58}, "neighbours": {"Rh": "9 Zn at 2.54 to 2.88 Å and 5 Rh (1 at 2.95, 2 at 3.02 and 2 at 3.10 Å)", "Zn1": "6 Rh at 2.54 Å and 2 Zn at 2.58 Å", "Zn2": "8 Zn (2 at 2.58 and 6 at 2.69 Å) and 6 Rh at 2.88 Å", "Zn3": "7 Rh at 2.56 to 2.62 Å and 4 Zn (1 at 2.69, 1 at 2.85 and 2 at 2.88 Å)"}, "lowest_mixture_of_other_formulas": [{"formula": "Rh2Zn3", "space_group": "P4/m", "share_of_atoms": 0.714, "formation_energy_eV_per_atom": -0.436, "structure_is_from": "Alexandria"}, {"formula": "RhZn", "space_group": "Pm-3m", "share_of_atoms": 0.286, "formation_energy_eV_per_atom": -0.436, "structure_is_from": "the Materials Project"}], "energy_above_that_mixture_meV_per_atom": -14}, "structure": {"cell": {"a": 11.197, "c": 5.161}, "sites": [["Rh", "18f", 0.0478, 0.2312, 0.1812], ["Zn", "3a", 0, 0, 0], ["Zn", "3b", 0, 0, 0.5], ["Zn", "18f", 0.0502, 0.2472, 0.6759]], "relaxed_in": "r²SCAN", "before_relaxation": {"source": "a calculated one from the Alexandria database", "space_group": "R-3", "cell": {"a": 11.347, "c": 5.222}, "sites": [["Rh", "18f", 0.0479, 0.2313, 0.1805], ["Zn", "3a", 0, 0, 0], ["Zn", "3b", 0, 0, 0.5], ["Zn", "18f", 0.0501, 0.2471, 0.6754]]}}, "notes_on_the_results": {"notes": ["The relaxed crystal is itself among the listed phases, one from Alexandria.", "No lower state came from starting with parallel spins."]}, "run_times": {"relaxation_and_ground_state": ["The learned potential PET-MAD, first guess at the structure, which DFT may not use (14 atoms): 12 s on 4 vCPUs (Intel Xeon).", "r²SCAN single point (14 atoms, 56 k-points, spin-polarised): 5 s on 16 vCPUs (AMD EPYC).", "r²SCAN single point, 4 runs (14 atoms): from 11 s (175 k-points, light settings) to 58 s (175 k-points, spin-polarised, light settings) on 4 vCPUs, summing to 2.1 min.", "r²SCAN relaxation (14 atoms, 250 k-points, 5 steps): 23 s on 4 vCPUs (Intel Xeon 6975P-C).", "r²SCAN single point with band energies (14 atoms, 288 k-points, bands at 192 k-points): 52 s on 4 vCPUs (Intel Xeon 6975P-C).", "Together these used 16 vCPU-minutes."]}}